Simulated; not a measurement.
{"material": "Mg₀.₁₈₇₅Zn₀.₈₁₂₅O/ZnO on GaN(0001)", "family": "junctions of wurtzite nitrides and oxides", "design": {"substrate": "GaN", "face": "0001", "first": "Mg0.1875Zn0.8125O", "second": "ZnO"}, "junction": "Mg₀.₁₈₇₅Zn₀.₈₁₂₅O/ZnO on GaN(0001)", "substrate": "GaN", "face": "0001", "method": "VASP. Each layer is strained to the substrate's lattice and relaxed in r²SCAN+rVV10. Its band edges are HSE06's, plus the shift that spin–orbit coupling gives the valence edge in r²SCAN. A superlattice of the two, relaxed in r²SCAN, lines them up. An alloy's conduction edge is the centre of its lowest unfolded valley.", "check_against_measurements": {"summary": "Against ten measured wurtzite junctions, all with GaN or ZnO as one side, changes in the barrier for holes were worse than predicting none. That comes from ScAlN on GaN, which missed a second-hand value (Jin et al., 2020, as quoted by Lonergan et al., 2026) by 0.79 eV. Our DFT code gives the same barrier within 0.01, and the cause is unchecked. Scandium was left out of these rules after that was seen. The other nine missed by 0.07 on average, where their measured barriers average only 0.11 and none is over 0.25, so they miss the bar too. Of four barriers for electrons, two came out at about half the measured value, and one at over twice it. Larger barriers are unchecked, and the gaps weren't scored.", "properties": {"barrier for electrons": {"bar": "missed, with only four measured junctions against the six needed, which were 0.18 eV off on barriers that average 0.33", "least_change_taken_as_resolved": "0.35 eV"}, "barrier for holes": {"bar": "missed, with an error in a change of 0.25 eV, or 0.09 without one junction with scandium, where predicting no change has 0.17 and the bar is half of that", "least_change_taken_as_resolved": "0.35 eV"}}, "failed": {"barrier for holes, counting one junction with scandium, which was then left out of the family": "an error in a change of 0.25 eV, against a bar of 0.09 and 0.17 for predicting no change"}}, "limits": "The atoms are at rest and the interfaces abrupt. Each layer is taken as coherent and uniform, whether or not it could be grown so. This method's gaps are mostly too small, by up to about 0.3 eV in cubic III–V compounds, 0.5 in cubic II–VI ones and 0.9 in ZnO, so it can close a narrow gap that is really open. On this polar face the layers' polarisation gives them fields. The barriers are the steps at the interfaces, without those. An alloy's small cell can split its top valence bands without any strain, which lifts its valence edge. The small cell also mixes the valleys, so the conduction edge can lie 0.3 eV above the cell's lowest level, and is then uncertain by about 0.1. The line-up is the mean over two cuts of the alloy's cell, of which the first is shown.", "definition": "A barrier is the step in energy that a carrier meets in passing from the first layer into the second, as the mean of the superlattice's two interfaces. For electrons it is the second layer's conduction edge less the first's, and for holes the first layer's valence edge less the second's.", "barriers_eV": {"HSE06": {"electrons": -0.246, "holes": -0.141}, "HSE06 with spin–orbit coupling": {"electrons": -0.246, "holes": -0.139}}, "alignment_as_calculated": "of type I, with both carriers in the second layer, though its smaller barrier is near enough to zero for the method's error to change the type", "fields_along_0001_in_the_superlattices_layers_MV_per_cm": [0.4, -0.7], "first_layer": {"material": "Mg0.1875Zn0.8125O", "cell": "one special quasirandom structure of 32 atoms", "unstrained_a_by_Vegards_law_A": 3.229, "mean_strain_in_plane_percent": -1.46, "strain_along_growth_axis_percent": 1.24, "mean_tensile_stress_in_plane_GPa": -3.7, "mean_bond_lengths_A": {"Mg–O": 1.946, "Zn–O": 1.962}, "band_gap_eV": {"HSE06": 2.863, "HSE06 with spin–orbit coupling": 2.844}, "HSE06_valleys_above_conduction_edge_eV": {"Γ": [0.0], "U": [4.59, 4.57, 4.59], "M": [5.27, 5.27, 5.27], "K": [6.16]}, "r2SCAN_splitting_of_top_two_valence_bands_by_strain_and_the_cells_low_symmetry_eV": 0.03, "structure_before_relaxing": {"cell_A": [[6.364, 0.0, 0.0], [-3.182, 5.511, 0.0], [0.0, 0.0, 10.514]], "symbols": ["Mg", "O", "Zn", "O", "Zn", "O", "Zn", "O", "Zn", "O", "Zn", "O", "Zn", "O", "Zn", "O", "Mg", "O", "Zn", "O", "Zn", "O", "Zn", "O", "Zn", "O", "Mg", "O", "Zn", "O", "Zn", "O"], "positions_A": [[0.0, 1.837, 1.314], [0.0, 1.837, 3.286], [1.591, 0.919, 3.943], [1.591, 0.919, 0.657], [0.0, 1.837, 6.571], [0.0, 1.837, 8.543], [1.591, 0.919, 9.2], [1.591, 0.919, 5.914], [-1.591, 4.593, 1.314], [-1.591, 4.593, 3.286], [0.0, 3.674, 3.943], [0.0, 3.674, 0.657], [-1.591, 4.593, 6.571], [-1.591, 4.593, 8.543], [0.0, 3.674, 9.2], [0.0, 3.674, 5.914], [3.182, 1.837, 1.314], [3.182, 1.837, 3.286], [4.773, 0.919, 3.943], [4.773, 0.919, 0.657], [3.182, 1.837, 6.571], [3.182, 1.837, 8.543], [4.773, 0.919, 9.2], [4.773, 0.919, 5.914], [1.591, 4.593, 1.314], [1.591, 4.593, 3.286], [3.182, 3.674, 3.943], [3.182, 3.674, 0.657], [1.591, 4.593, 6.571], [1.591, 4.593, 8.543], [3.182, 3.674, 9.2], [3.182, 3.674, 5.914]]}, "structure_after_relaxing": {"cell_A": [[6.364, 0.0, 0.0], [-3.182, 5.511, 0.0], [0.0, 0.0, 10.551]], "symbols": ["Mg", "O", "Zn", "O", "Zn", "O", "Zn", "O", "Zn", "O", "Zn", "O", "Zn", "O", "Zn", "O", "Mg", "O", "Zn", "O", "Zn", "O", "Zn", "O", "Zn", "O", "Mg", "O", "Zn", "O", "Zn", "O"], "positions_A": [[0.0, 1.826, 1.315], [0.0, 1.836, 3.271], [1.6, 0.923, 3.959], [1.59, 0.927, 0.662], [-0.0, 1.838, 6.603], [-0.0, 1.837, 8.57], [1.59, 0.914, 9.25], [1.593, 0.92, 5.927], [-1.588, 4.599, 1.319], [-1.602, 4.59, 3.29], [0.0, 3.677, 3.952], [0.0, 3.659, 0.659], [-1.594, 4.591, 6.604], [-1.592, 4.592, 8.567], [-0.0, 3.678, 9.247], [-0.0, 3.675, 5.922], [3.182, 1.822, 1.315], [3.182, 1.854, 3.271], [4.764, 0.923, 3.959], [4.774, 0.928, 0.662], [3.182, 1.843, 6.613], [3.182, 1.838, 8.576], [4.774, 0.914, 9.25], [4.771, 0.92, 5.927], [1.588, 4.599, 1.319], [1.602, 4.59, 3.29], [3.182, 3.674, 3.962], [3.182, 3.658, 0.665], [1.594, 4.591, 6.604], [1.592, 4.592, 8.567], [3.182, 3.679, 9.253], [3.182, 3.674, 5.915]]}}, "second_layer": {"material": "ZnO", "cell": "four atoms", "unstrained_a_by_Vegards_law_A": 3.228, "mean_strain_in_plane_percent": -1.43, "strain_along_growth_axis_percent": 1.45, "mean_tensile_stress_in_plane_GPa": -3.3, "mean_bond_lengths_A": {"Zn–O": 1.96}, "band_gap_eV": {"HSE06": 2.476, "HSE06 with spin–orbit coupling": 2.459}, "HSE06_valleys_above_conduction_edge_eV": {"Γ": [0.0], "U": [4.8, 4.8, 4.8], "M": [5.43, 5.43, 5.43], "K": [6.59]}, "r2SCAN_splitting_of_top_two_valence_bands_eV": 0.031, "structure_before_relaxing": {"cell_A": [[3.182, 0.0, 0.0], [-1.591, 2.756, 0.0], [0.0, 0.0, 5.259]], "symbols": ["Zn", "O", "Zn", "O"], "positions_A": [[0.0, 1.837, 1.315], [0.0, 1.837, 3.287], [1.591, 0.919, 3.944], [1.591, 0.919, 0.657]]}, "structure_after_relaxing": {"cell_A": [[3.182, 0.0, 0.0], [-1.591, 2.756, 0.0], [0.0, 0.0, 5.29]], "symbols": ["Zn", "O", "Zn", "O"], "positions_A": [[0.0, 1.837, 1.333], [0.0, 1.837, 3.295], [1.591, 0.919, 3.978], [1.591, 0.919, 0.651]]}}, "superlattice_before_relaxing": {"cell_A": [[6.364, 0.0, 0.0], [-3.182, 5.511, 0.0], [0.0, 0.0, 31.696]], "symbols": ["Mg", "O", "Zn", "O", "Zn", "O", "Zn", "O", "Zn", "O", "Zn", "O", "Zn", "O", "Zn", "O", "Mg", "O", "Zn", "O", "Zn", "O", "Zn", "O", "Zn", "O", "Mg", "O", "Zn", "O", "Zn", "O", "Mg", "O", "Zn", "O", "Zn", "O", "Zn", "O", "Mg", "O", "Zn", "O", "Zn", "O", "Mg", "O", "Zn", "O", "Zn", "O", "Zn", "O", "Zn", "O", "Zn", "O", "Zn", "O", "Zn", "O", "Zn", "O", "Zn", "O", "Zn", "O", "Zn", "O", "Zn", "O", "Zn", "O", "Zn", "O", "Zn", "O", "Zn", "O", "Zn", "O", "Zn", "O", "Zn", "O", "Zn", "O", "Zn", "O", "Zn", "O", "Zn", "O", "Zn", "O"], "positions_A": [[0.0, 1.826, 1.315], [0.0, 1.836, 3.271], [1.6, 0.923, 3.959], [1.59, 0.927, 0.662], [-0.0, 1.838, 6.603], [-0.0, 1.837, 8.57], [1.59, 0.914, 9.25], [1.593, 0.92, 5.927], [-1.588, 4.599, 1.319], [-1.602, 4.59, 3.29], [0.0, 3.677, 3.952], [0.0, 3.659, 0.659], [-1.594, 4.591, 6.604], [-1.592, 4.592, 8.567], [-0.0, 3.678, 9.247], [-0.0, 3.675, 5.922], [3.182, 1.822, 1.315], [3.182, 1.854, 3.271], [4.764, 0.923, 3.959], [4.774, 0.928, 0.662], [3.182, 1.843, 6.613], [3.182, 1.838, 8.576], [4.774, 0.914, 9.25], [4.771, 0.92, 5.927], [1.588, 4.599, 1.319], [1.602, 4.59, 3.29], [3.182, 3.674, 3.962], [3.182, 3.658, 0.665], [1.594, 4.591, 6.604], [1.592, 4.592, 8.567], [3.182, 3.679, 9.253], [3.182, 3.674, 5.915], [0.0, 1.826, 11.866], [0.0, 1.836, 13.822], [1.6, 0.923, 14.511], [1.59, 0.927, 11.213], [-1.588, 4.599, 11.87], [-1.602, 4.59, 13.842], [0.0, 3.677, 14.503], [0.0, 3.659, 11.21], [3.182, 1.822, 11.866], [3.182, 1.854, 13.822], [4.764, 0.923, 14.511], [4.774, 0.928, 11.213], [1.588, 4.599, 11.87], [1.602, 4.59, 13.842], [3.182, 3.674, 14.513], [3.182, 3.658, 11.217], [0.0, 1.837, 17.16], [0.0, 1.837, 19.122], [1.591, 0.919, 19.805], [1.591, 0.919, 16.477], [0.0, 1.837, 22.449], [0.0, 1.837, 24.412], [1.591, 0.919, 25.094], [1.591, 0.919, 21.767], [0.0, 1.837, 27.739], [0.0, 1.837, 29.701], [1.591, 0.919, 30.384], [1.591, 0.919, 27.057], [-1.591, 4.593, 17.16], [-1.591, 4.593, 19.122], [-0.0, 3.674, 19.805], [-0.0, 3.674, 16.477], [-1.591, 4.593, 22.449], [-1.591, 4.593, 24.412], [-0.0, 3.674, 25.094], [-0.0, 3.674, 21.767], [-1.591, 4.593, 27.739], [-1.591, 4.593, 29.701], [-0.0, 3.674, 30.384], [-0.0, 3.674, 27.057], [3.182, 1.837, 17.16], [3.182, 1.837, 19.122], [4.773, 0.919, 19.805], [4.773, 0.919, 16.477], [3.182, 1.837, 22.449], [3.182, 1.837, 24.412], [4.773, 0.919, 25.094], [4.773, 0.919, 21.767], [3.182, 1.837, 27.739], [3.182, 1.837, 29.701], [4.773, 0.919, 30.384], [4.773, 0.919, 27.057], [1.591, 4.593, 17.16], [1.591, 4.593, 19.122], [3.182, 3.674, 19.805], [3.182, 3.674, 16.477], [1.591, 4.593, 22.449], [1.591, 4.593, 24.412], [3.182, 3.674, 25.094], [3.182, 3.674, 21.767], [1.591, 4.593, 27.739], [1.591, 4.593, 29.701], [3.182, 3.674, 30.384], [3.182, 3.674, 27.057]]}, "superlattice_after_relaxing": {"cell_A": [[6.364, 0.0, 0.0], [-3.182, 5.511, 0.0], [0.0, 0.0, 31.696]], "symbols": ["Mg", "O", "Zn", "O", "Zn", "O", "Zn", "O", "Zn", "O", "Zn", "O", "Zn", "O", "Zn", "O", "Mg", "O", "Zn", "O", "Zn", "O", "Zn", "O", "Zn", "O", "Mg", "O", "Zn", "O", "Zn", "O", "Mg", "O", "Zn", "O", "Zn", "O", "Zn", "O", "Mg", "O", "Zn", "O", "Zn", "O", "Mg", "O", "Zn", "O", "Zn", "O", "Zn", "O", "Zn", "O", "Zn", "O", "Zn", "O", "Zn", "O", "Zn", "O", "Zn", "O", "Zn", "O", "Zn", "O", "Zn", "O", "Zn", "O", "Zn", "O", "Zn", "O", "Zn", "O", "Zn", "O", "Zn", "O", "Zn", "O", "Zn", "O", "Zn", "O", "Zn", "O", "Zn", "O", "Zn", "O"], "positions_A": [[-0.0, 1.824, 1.309], [0.0, 1.836, 3.265], [1.6, 0.923, 3.956], [1.59, 0.928, 0.658], [-0.0, 1.838, 6.607], [-0.0, 1.838, 8.574], [1.591, 0.916, 9.256], [1.593, 0.921, 5.925], [-1.589, 4.597, 1.316], [-1.603, 4.589, 3.289], [-0.0, 3.677, 3.954], [-0.0, 3.656, 0.656], [-1.595, 4.592, 6.607], [-1.593, 4.594, 8.571], [-0.0, 3.679, 9.251], [-0.0, 3.676, 5.925], [3.182, 1.818, 1.309], [3.182, 1.856, 3.264], [4.764, 0.924, 3.956], [4.774, 0.928, 0.658], [3.182, 1.845, 6.613], [3.182, 1.839, 8.578], [4.773, 0.916, 9.256], [4.771, 0.921, 5.925], [1.589, 4.598, 1.316], [1.603, 4.589, 3.289], [3.182, 3.673, 3.956], [3.182, 3.653, 0.661], [1.595, 4.592, 6.607], [1.593, 4.594, 8.571], [3.182, 3.679, 9.26], [3.182, 3.675, 5.909], [-0.0, 1.825, 11.866], [0.0, 1.837, 13.817], [1.599, 0.923, 14.507], [1.59, 0.928, 11.219], [-1.589, 4.598, 11.876], [-1.604, 4.589, 13.844], [0.0, 3.677, 14.502], [-0.0, 3.656, 11.215], [3.182, 1.818, 11.869], [3.182, 1.856, 13.82], [4.765, 0.923, 14.507], [4.774, 0.928, 11.219], [1.588, 4.598, 11.876], [1.604, 4.589, 13.844], [3.182, 3.672, 14.508], [3.182, 3.653, 11.224], [0.0, 1.84, 17.151], [0.0, 1.839, 19.118], [1.591, 0.92, 19.801], [1.592, 0.921, 16.473], [0.0, 1.837, 22.451], [0.0, 1.836, 24.416], [1.591, 0.918, 25.095], [1.591, 0.918, 21.768], [0.0, 1.837, 27.741], [0.0, 1.836, 29.708], [1.591, 0.914, 30.39], [1.591, 0.919, 27.06], [-1.595, 4.592, 17.152], [-1.591, 4.594, 19.119], [0.0, 3.676, 19.801], [-0.0, 3.677, 16.471], [-1.591, 4.593, 22.451], [-1.591, 4.592, 24.415], [0.0, 3.673, 25.094], [0.0, 3.674, 21.768], [-1.591, 4.592, 27.738], [-1.592, 4.591, 29.704], [0.0, 3.677, 30.387], [0.0, 3.673, 27.059], [3.182, 1.845, 17.155], [3.182, 1.839, 19.121], [4.773, 0.92, 19.801], [4.772, 0.921, 16.473], [3.182, 1.837, 22.45], [3.182, 1.836, 24.415], [4.773, 0.918, 25.095], [4.773, 0.918, 21.768], [3.182, 1.837, 27.741], [3.182, 1.836, 29.709], [4.773, 0.914, 30.39], [4.773, 0.919, 27.06], [1.595, 4.592, 17.152], [1.591, 4.594, 19.119], [3.182, 3.676, 19.802], [3.182, 3.676, 16.458], [1.591, 4.593, 22.451], [1.591, 4.592, 24.415], [3.182, 3.673, 25.094], [3.182, 3.674, 21.769], [1.591, 4.592, 27.738], [1.592, 4.591, 29.704], [3.182, 3.677, 30.39], [3.182, 3.673, 27.059]]}, "run_times": ["r²SCAN+rVV10 relaxation of a strained layer in VASP, 2 runs (4 to 32 atoms): 108 to 1,120 s each on 16 vCPUs (AMD EPYC).", "r²SCAN and HSE06 levels of a strained layer in VASP, 2 runs (4 to 32 atoms): 408 to 2,459 s each on 16 vCPUs (AMD EPYC, Intel Xeon).", "r²SCAN levels of a strained layer, without and with spin–orbit coupling, in VASP, 2 runs (4 to 32 atoms): 99 to 1,025 s each on 16 vCPUs (AMD EPYC).", "r²SCAN relaxation of the superlattice in VASP, 2 runs (96 atoms): 1,412 to 1,753 s each on 60 vCPUs (AMD EPYC)."]}